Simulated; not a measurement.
{"formula": "CuSbS2", "space_group": "Pnma", "property": "one free layer's structure and bands, and the energy to peel it off the crystal", "method": {"name": "r²SCAN+rVV10, with HSE06 for the gap that is marked so", "program": "dft", "known_error": "In our tests its exfoliation energies lay within the wide scatter of measurements for three crystals and 35% under the one measurement for a fourth, the gaps of 11 monolayers were on average a fifth narrower than tunnelling spectra give on a substrate (which itself narrows them), and the ionisation energies of three dichalcogenides were within 0.15 eV of the usual values on a substrate, so that with the narrow gaps their affinities came out 0.4 to 0.6 eV too large, while wide-gap BN's ionisation energy was 1.5 eV too small. Those tests were all without HSE06."}, "notes": ["The layer's other figures leave out spin–orbit coupling.", "The layer was relaxed with about 14 Å of vacuum between its images, keeping its symmetry, and wasn't tested for distortions or unstable vibrations. Its cell is converged to about 0.3% by its stress, with any steps made between relaxations in fixed cells.", "The space group and the ground state are the bulk crystal's, as are the sizes of the errors in the later notes, though their warnings about the method hold for the layer too.", "The remaining notes are on the crystal's structure and ground state.", "r²SCAN+rVV10 puts Cu's and Ag's filled d levels too high, so such a compound's gap is typically 0.6 to 1.1 eV too narrow, and can close."], "caution": "Some of these results are doubtful; see the notes after them.", "values": {"exfoliation_energy_meV_per_Å2": 46.4, "exfoliation_energy_meV_per_atom": 132, "layer_band_gap_eV": 0.6, "layer_gap_is_direct": true, "layer_valence_top_at": "Γ", "layer_conduction_bottom_at": "Γ", "layer_band_gap_hse06_eV": 1.21, "layer_band_gap_with_spin_orbit_eV": 0.58, "layer_ionisation_energy_eV": 4.27, "layer_electron_affinity_eV": 3.67, "layer_magnetic_order": "none", "layer_thickness_between_outermost_nuclei_Å": 5.25, "layer_strain_when_freed_percent": {"least": -1.5, "greatest": 0.2}, "layer_spacing_in_the_crystal_Å": 7.2, "shortest_contact_between_layers_Å": 3.14}, "structure": {"free_layer": {"layer_group_in_its_standard_setting": "pm2_1b", "cell": {"a": 3.715, "b": 6.058, "gamma": 90.0}, "columns": ["element", "x", "y", "height_Å"], "atoms": [["Cu", 0.0, 0.6941, -1.084], ["Cu", 0.0, 0.1941, 1.084], ["Sb", 0.5, 0.1946, -2.623], ["Sb", 0.5, 0.6946, 2.623], ["S", 0.5, 0.8104, -2.189], ["S", 0.0, 0.3201, -1.046], ["S", 0.0, 0.8201, 1.046], ["S", 0.5, 0.3104, 2.189]], "relaxed_in": "r²SCAN+rVV10"}, "bulk_crystal": {"cell": {"a": 6.045, "b": 3.772, "c": 14.41}, "sites": [["Cu", "4c", 0.2458, 0.25, 0.1736], ["Sb", "4c", 0.2738, 0.25, 0.9364], ["S", "4c", 0.1216, 0.25, 0.3224], ["S", "4c", 0.378, 0.25, 0.5986]], "relaxed_in": "r²SCAN+rVV10", "starting_structure": "a measured one from the Crystallography Open Database"}}, "ground_state": {"method": "r²SCAN+rVV10", "program": "dft", "energy_above_hull_meV_per_atom": 2, "magnetic_order": "none"}, "notes_on_the_results": {"notes": ["Where the edges lie is less sure than the gap, since other valleys may come close.", "In HSE06, by the DFT code, at the same positions and without spin–orbit coupling, the layer's gap is 1.21 eV, direct or nearly so. The crystal's gap in HSE06 is 1.62 eV.", "In the DFT code's r²SCAN+rVV10, the layer's gap is 0.58 eV with spin–orbit coupling and 0.60 eV without.", "The shortest contact between the crystal's layers is Sb–S, which may be partly a chemical bond, unlike those in the van der Waals crystals of our tests.", "The longer bonds between the layers would make the crystal count as three-dimensional if all were about 0.1 Å shorter, so calling it layered says little about how firmly the layers hold.", "The remaining notes are on the crystal's structure and ground state.", "Learned potentials relaxed some other structures of this formula and put them higher, and DFT didn't calculate them, so one may still be lower."]}, "run_times": {"this_property": ["r²SCAN+rVV10 single point, 4 runs: from 12 s (8 atoms, 40 k-points, cell with vacuum) to 16 s (8 atoms, 30 k-points) on 4 vCPUs, summing to 59 s.", "r²SCAN+rVV10 single point, 5 runs (16 atoms, 120 k-points): 8 to 10 s each on 16 vCPUs (AMD EPYC), summing to 46 s.", "r²SCAN+rVV10 relaxation in a fixed cell, 4 runs (8 atoms, 40 k-points, cell with vacuum): from 10 s to 12 s (both of those: 6 steps) on 16 vCPUs (AMD EPYC), summing to 44 s.", "r²SCAN+rVV10 single point with band energies, 2 runs (8 atoms, 45 k-points, bands at 80 k-points, cell with vacuum): 11 to 12 s each on 16 vCPUs (AMD EPYC).", "r²SCAN+rVV10 single point with band energies, 2 runs (8 atoms, 45 k-points, bands at 4 k-points, cell with vacuum): 14 to 20 s each on 4 vCPUs (Intel Xeon).", "HSE06 single point with band energies (8 atoms, 42 k-points, bands at 4 k-points): 29 s on 32 vCPUs (AMD EPYC).", "HSE06 single point with band energies (16 atoms, 64 k-points, bands at 4 k-points): 49 s on 16 vCPUs (AMD EPYC).", "r²SCAN+rVV10+SOC single point with band energies (8 atoms, 30 k-points, bands at 12 k-points): 19 s on 16 vCPUs (AMD EPYC).", "Together these used 70 vCPU-minutes."]}}